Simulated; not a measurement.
{"formula": "Ba3CaMo2O9", "space_group": "C2", "property": "magnetic ordering temperature, exchange couplings and magnons", "method": {"name": "r²SCAN+U (U = 2.7 eV on Mo) fit to collinear orders' energies, with a classical Monte Carlo", "program": "The DFT code and UppASD 6.0.2", "known_error": "On oxides and fluorides with a U it was mostly too low, and came within a quarter of the measured ordering temperature for 7 of 9 in our first test but only 1 of 11 in a second, where it gave 0.1 to 2 times the measured one, and it was far too high for a ferromagnetic iodide."}, "notes": ["These values belong to the calculated collinear order, which may well not be the real one, and another order would have others.", "The couplings are from the energies of collinear orders, with the relaxed crystal held. 22 runs were made, in cells of up to 60 atoms. The k-meshes have 12 to 24 points.", "The model leaves out anisotropy, which can hold a collinear order against a small gain.", "The Curie–Weiss temperature is much rougher than an ordering temperature, and can have the wrong sign where couplings compete.", "A coupling's neighbours are the number of such pairs that an atom of its first site has, on average.", "With the same couplings, quantum spins S would have mean-field and Curie–Weiss temperatures (S + 1)/S times as large as these classical ones.", "With a U the couplings and magnons may still be too strong. Classical spins order too low, which can hide that in the temperature.", "The remaining notes are on the crystal's structure and ground state.", "The gap in r²SCAN+U may be too narrow, but a U on Mo or W can also open a gap in a crystal that is really a metal.", "r²SCAN+U can choose the wrong magnetic order, or give one to a crystal that really has none.", "A U can give moments to a compound with one d electron that really has none, as it does the metal SrVO₃, and VO₂, whose ions really pair.", "With a U, an order of the d orbitals can distort a crystal far more than it really does."], "caution": "Some of these results are doubtful; see the notes after them.", "values": {"neel_temperature_K": null, "mean_field_temperature_K": null, "curie_weiss_temperature_K": 4.8, "model_keeps_the_order": false, "magnon_bandwidth_meV": null, "mean_spins_with_what_they_induce_μB": {"Mo": 1.0}, "chief_couplings": [{"pair": "Mo–Mo", "distance_Å": 4.16, "neighbours": 2, "spins": "parallel", "J_meV": 3.56}, {"pair": "Mo–Mo", "distance_Å": 4.2, "neighbours": 1, "spins": "opposed", "J_meV": 6.6}, {"pair": "Mo–Mo", "distance_Å": 5.91, "neighbours": 2, "spins": "opposed", "J_meV": -7.12}, {"pair": "Mo–Mo", "distance_Å": 5.91, "neighbours": 2, "spins": "parallel", "J_meV": 0.88}]}, "structure": {"cell": {"a": 10.27, "b": 5.846, "c": 7.241, "beta": 90.74}, "sites": [["Ba", "2a", 0, 0, 0], ["Ba", "4c", 0.1671, 0.4936, 0.3319], ["Ca", "2b", 0, 0.996, 0.5], ["Mo", "4c", 0.1653, 0.4944, 0.8327], ["O", "2a", 0, 0.5008, 0], ["O", "4c", 0.0874, 0.263, 0.6848], ["O", "4c", 0.0919, 0.7333, 0.6954], ["O", "4c", 0.1796, 0.9895, 0.3193], ["O", "4c", 0.2452, 0.2808, 0.0043]], "relaxed_in": "r²SCAN+U (U = 2.7 eV on Mo)", "starting_structure": "a calculated one from the Alexandria database"}, "ground_state": {"method": "r²SCAN+U", "program": "dft", "energy_above_hull_meV_per_atom": 10, "magnetic_order": "antiferromagnetic"}, "notes_on_the_results": {"notes": ["They are fitted to E = −Σ J e·e over pairs of unit vectors, so a positive J favours parallel spins. There are 7 couplings, out to 5.9 Å, which take in those of longer bonds. Of the couplings, 3 are too small to tell from none, and taken as none. The fit misses the energies by 0.28 meV per spin, where those energies span 23 meV per spin. So large a misfit could hide weak couplings that matter, so the results are rough.", "All of one atom's couplings add up to: Mo +16.5 meV. In such a sum each counts as positive where it favours this order. In the model, parallel spins lie 7.6 meV per spin above this order, with the structure held.", "Cooled in UppASD, the model ends in a spiral or canted state, 0.58 meV per spin below this order. That gain is 6.6% of the cooled state's energy. In that state the Mo–Mo pairs at 4.16 Å that are parallel in this order have a mean cosine of +0.39, and the Mo–Mo pairs at 4.20 Å that are opposed in this order have a mean cosine of +0.05.", "In a classical Monte Carlo (UppASD) the cooled state orders at 27 K, against 68 K in mean field. Since that state isn't the collinear order that was calculated, neither of its temperatures is given as a value.", "The remaining notes are on the crystal's structure and ground state.", "The crystal's relaxation began in space group P-3m1 with 15 atoms in the primitive cell, and didn't keep that symmetry."]}, "run_times": {"this_property": ["r²SCAN+U single point, 22 runs (spin-polarised): from 18 s (30 atoms, 24 k-points) to 70 s (60 atoms, 18 k-points) on 16 vCPUs (AMD EPYC), summing to 15 min.", "UppASD, classical Heisenberg Monte Carlo temperature scan with the model's ground state (4 spins and 14 couplings per cell, supercells of some thousands of spins): 39 s on 16 vCPUs (Intel Xeon).", "Together these used 4.0 vCPU-hours."]}}